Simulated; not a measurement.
{"formula": "Rb3Ca2SnCl9", "space_group": "P-3m1", "property": "relaxed structure and formation energy", "method": {"name": "r²SCAN+rVV10", "program": "dft"}, "notes": ["A learned potential took the relaxation's first steps, and DFT finished it. No distortion of lower symmetry was looked for, except any that an order of spins or orbitals brings, so the crystal may be unstable against one.", "The values with spin–orbit coupling rest on a further run, with no atom moved. All the others leave it out.", "The hull is built from a list of measured and predicted phases of these elements, in the same method. Most of those were relaxed by a learned potential and then loosely by DFT, which in a few left the potential's cell as it was.", "A label such as Rb1 counts that element's sites, in the structure's order.", "The formation energy is relative to bcc Rb, fcc Ca, grey Sn and Cl₂ molecules.", "Our list of phases has no other structure of this formula, so none was compared.", "The gap of a halide in r²SCAN+rVV10 is typically 25 to 35% too narrow, by our tests.", "With spin–orbit coupling a gap in r²SCAN+rVV10 is usually too narrow, so it needn't be nearer the real one than the gap without."], "structure": {"cell": {"a": 7.632, "c": 9.359}, "sites": [["Rb", "1a", 0, 0, 0], ["Rb", "2d", "1/3", "2/3", 0.3364], ["Ca", "2d", "1/3", "2/3", 0.8397], ["Sn", "1b", 0, 0, 0.5], ["Cl", "3e", 0.5, 0, 0], ["Cl", "6i", 0.17, 0.83, 0.6717]], "relaxed_in": "r²SCAN+rVV10", "before_relaxation": {"source": "a calculated one from the Alexandria database", "space_group": "P-3m1", "cell": {"a": 7.766, "c": 9.527}, "sites": [["Rb", "1a", 0, 0, 0], ["Rb", "2d", "1/3", "2/3", 0.333], ["Ca", "2d", "1/3", "2/3", 0.8393], ["Sn", "1b", 0, 0, 0.5], ["Cl", "3e", 0.5, 0, 0], ["Cl", "6i", 0.1697, 0.8303, 0.6721]]}}, "values": {"formation_energy_eV_per_atom": -2.276, "energy_above_hull_meV_per_atom": 51, "cohesive_energy_eV_per_atom": 3.76, "band_gap_eV": 4.08, "gap_is_direct": false, "least_direct_gap_eV": 4.24, "density_g_per_cm3": 2.72, "volume_Å3_per_atom": 31.47, "magnetic_order": "none", "formation_energy_with_spin_orbit_eV_per_atom": -2.274, "band_gap_with_spin_orbit_eV": 3.95, "least_direct_gap_with_spin_orbit_eV": 4.1, "dimensions_of_bonding": 3, "is_polar": false, "nearest_neighbours_Å": {"Ca–Cl": 2.67, "Sn–Cl": 2.76, "Rb–Cl": 3.81}, "neighbours": {"Rb1": "12 Cl (6 at 3.81 and 6 at 3.82 Å) [RbCl₁₂ cuboctahedron]", "Rb2": "12 Cl (3 at 3.81, 6 at 3.82 and 3 at 3.84 Å) [RbCl₁₂ cuboctahedron]", "Ca": "6 Cl at 2.67 Å [CaCl₆ octahedron]", "Sn": "6 Cl at 2.76 Å [SnCl₆ octahedron]", "Cl1": "2 Ca at 2.67 Å (180° apart) and 4 Rb (2 at 3.82 and 2 at 3.84 Å)", "Cl2": "1 Ca at 2.67 Å, 1 Sn at 2.76 Å and 4 Rb (2 at 3.81 and 2 at 3.82 Å)"}, "lowest_mixture_of_other_formulas": [{"formula": "RbCaCl3", "space_group": "Pnma", "share_of_atoms": 0.667, "formation_energy_eV_per_atom": -2.646, "structure_is_from": "Alexandria"}, {"formula": "RbSnCl3", "space_group": "P2_1/c", "share_of_atoms": 0.333, "formation_energy_eV_per_atom": -1.691, "structure_is_by_analogy": true}], "energy_above_that_mixture_meV_per_atom": 51}, "notes_on_the_results": {"notes": ["Through its 6 Cl, Ca shares corners with 3 Ca (Ca–Cl–Ca 180°) and 3 Sn. Through its 6 Cl, Sn shares corners with 6 Ca. That count leaves out Rb.", "No moments survive from a start with parallel spins.", "The band gap is indirect, from H to A. The least direct gap lies at A."], "on_the_method": {"known_error": "On compounds with a large volume per atom in our tests, it missed measured formation enthalpies by 0.06 eV per atom and volumes by 1.7% on average. Its competing phases and elements may have used any of our builds. Put on one zero, their energies agreed within 0.13 meV per atom in nine of ten, but about one magnetic run in fifty ended in another state."}}, "run_times": {"relaxation_and_ground_state": ["The learned potential PET-MAD, first guess at the structure, which DFT may not use (15 atoms): 11 s on 4 vCPUs (Intel Xeon).", "r²SCAN+rVV10 single point, 2 runs (15 atoms, 18 k-points): 15 s and 16 s (spin-polarised) on 4 vCPUs (Intel Xeon).", "r²SCAN+rVV10 relaxation (15 atoms, 18 k-points, 7 steps): 27 s on 4 vCPUs (Intel Xeon).", "r²SCAN+rVV10 relaxation (15 atoms, 100 k-points, 2 steps): 8 s on 16 vCPUs (Intel Xeon).", "r²SCAN+rVV10 single point with band energies (15 atoms, 18 k-points, bands at 25 k-points): 18 s on 16 vCPUs (Intel Xeon).", "r²SCAN+rVV10 single point with band energies (15 atoms, 18 k-points, bands at 13 k-points): 16 s on 4 vCPUs (Intel Xeon).", "r²SCAN+rVV10+SOC single point with band energies, 2 runs (15 atoms, 18 k-points): 12 s (bands at 8 k-points) and 17 s (with a search for the band edges over many further k-points) on 16 vCPUs (Intel Xeon).", "Together these used 20 vCPU-minutes."]}}